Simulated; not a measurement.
{"formula": "Si", "space_group": "Fd-3m", "property": "point defect", "of": {"defect": "interstitial H"}, "method": {"name": "r²SCAN supercell at one k-point, searched from several starting structures in PBEsol, corrected for its size, and set against HSE06's band edges, with the energies of the states that are stable or nearly so from a larger supercell of 128 atoms", "program": "VASP 6.6.1, with our DFT code for the band edges and the permittivity, and pydefect 0.10.1 for the correction", "known_error": "Hydrogen's levels were 0.07 eV from measured ones on average in eight semiconductors; formation energies were 0.5 eV off for Schottky and Frenkel pairs, nearly all in halides, and a like calculation of neutral oxygen vacancies was 0.8 eV off; those tests had no larger supercell."}, "notes": ["Charges from +1 to −1 were calculated, in a supercell of 54 atoms whose images lie 11.5 Å apart. There, at one mean-value k-point, away from Γ, VASP relaxed ten defect structures with PBEsol, and then, with r²SCAN, the best at each charge that the defect held. A relaxation stops, often at its first step in the second functional, once it is predicted to gain under 4 meV more in the first or 8 meV in the second, and that gain is counted. One that runs out of steps may have up to 50 meV left. The size correction (after Kumagai and Oba) uses a static permittivity of 11.7.", "H₂ is taken as no richer than at 1000 K and 1 bar, and all else is at 0 K.", "Only the nearest neighbours are listed, so longer bonds may be left out."], "structure": {"origin_choice": 2, "cell": {"a": 5.444}, "sites": [["Si", "8a", 0.125, 0.125, 0.125]], "relaxed_in": "r²SCAN", "starting_structure": "a measured one from the Crystallography Open Database"}, "values": {"host_band_gap_eV": 1.15, "stable_charges": [1, -1], "further_charges_may_be_stable": true, "transition_levels": [{"charges": "+1/-1", "above_valence_band_eV": 0.84, "below_conduction_band_eV": 0.31}], "formation_energy_with_fermi_level_at_valence_band_top_eV": {"+1": 1.49, "0": 2.36, "-1": 3.17}, "formation_energy_with_fermi_level_in_mid_gap_eV": 2.07, "growth_for_these_energies": {"favours_the_defect": "most", "chemical_potentials_from_elements_at_0_K_eV": {"H": -0.71}, "in_equilibrium_with": ["H₂ gas at 1000 K and 1 bar"]}, "capture_of_a_carrier": {"charge_before": -1, "captures": "hole", "zero_phonon_line_eV": 0.81, "relaxation_energy_eV": 0.43, "mean_phonon_energy_meV": null, "huang_rhys_factor": null, "classical_barrier_to_nonradiative_capture_eV": null, "emission_peak_if_radiative_eV": null, "emission_width_at_300_K_eV": null}}, "ground_state": {"method": "r²SCAN", "program": "our DFT code", "energy_above_hull_meV_per_atom": 0, "magnetic_order": "none"}, "notes_on_the_results": {"notes": ["Aligned by the mean electrostatic potential, HSE06's valence-band top lies 0.27 eV below r²SCAN's, and its conduction-band bottom 0.09 eV above r²SCAN's, whose gap is 0.79 eV with the supercell's settings. Unless it is said below, a deep level stays put while those edges move, so its depth changes by that edge's shift.", "With r²SCAN, VASP also relaxed the states that are stable or nearly so in a larger supercell, of 128 atoms whose images lie 15.4 Å apart, and corrected them likewise. That changed their energies by 0.00 eV at +1, +0.01 eV at 0 and 0.00 eV at −1. The results include those changes, while the structures, the relaxation that follows a capture and any other state's energy are the first cell's. Counting from the valence-band top, the first cell alone gave (+1/−1) at 0.84 eV.", "The level (+1/−1) takes more than one electron at once, but there the charge 0 lies 0.03 eV higher, so near that a negative U isn't shown.", "At a charge of +1, it has 2 Si at 1.58 Å. At a charge of −1, it has 1 Si at 1.72 Å.", "At a charge of −1 the defect can capture a hole from the valence-band top, which frees 0.81 eV. The atoms then rearrange, by 4.7 amu^½ Å in mass-weighted distance, and give 0.43 eV to phonons, so the emission peaks at 0.38 eV. An atom moves by 1.5 Å or more, so that distance is too long if a like site lies nearer. By the forces that set off that motion, the phonons' mean energy is 36 meV, and so the Huang–Rhys factor is 12. That makes the band 0.29 eV wide at half its height in the cold, and 0.38 eV at 300 K. The two states' parabolas cross 0.08 eV up, which is the classical barrier to capture without light. Any error in HSE06's gap passes into these energies. This capture is at the level (0/−1), 0.81 eV above the valence-band top and 0.34 eV below the conduction-band bottom. That isn't among the levels above, since the state at a charge of 0 misses being stable by 0.03 eV where it comes nearest. In that state, with one unpaired electron and 66% of the atoms' spin on two Si, it has 2 Si at 1.60 Å. One pair of parabolas doesn't describe so long a move, so the phonons' energy, the Huang–Rhys factor and the barrier can't be trusted. By these energies so much of what the capture frees goes to phonons that it would hardly give light, so its peak and width are only for information. In our tests in GaN, this method's emission peaks were 0.15 to 0.9 eV too low.", "The remaining notes are on the crystal's structure and ground state.", "At its size, the gap in r²SCAN is typically 20 to 40% too narrow, by our tests, and can be under half the real one."]}, "run_times": {"this_property": ["Our DFT code, r²SCAN single point (2 atoms, 6×6×6 k-mesh): 5 s on 4 vCPUs (Intel Xeon).", "Our DFT code, HSE06 single point with band energies (2 atoms, 7×7×7 k-mesh, bands at 3 k-points): 4 s on 16 vCPUs (Intel Xeon).", "Our DFT code, r²SCAN single point with band energies (2 atoms, 432 k-points, bands at 4 k-points): 5 s on 4 vCPUs (Intel Xeon).", "Our DFT code, r²SCAN DFPT Γ-point phonons, permittivity and Born charges with their ground state (2 atoms, 7×7×7 k-mesh, 12×12×12 k-mesh for the density and further k-points of its own for the field's response): 14 s on 4 vCPUs (Intel Xeon).", "pydefect, finite-size charge corrections, 13 runs: 2 to 3 s each on 4 vCPUs (AMD EPYC), summing to 32 s.", "Its runs, timed or not, include those on the perfect crystal, and any on an element, but not those behind its hull of competing phases."]}}